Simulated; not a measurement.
{"series": "Guests making the same hops into vacancies of amorphous TaN, in which only the guest changes", "guest": "Hf", "host": "amorphous TaN", "what": "One Hf atom on a site of Ta, hopping into a vacancy of that site's element beside it. A real glass needn't diffuse by vacancies, which can close up, above all when it's warm.", "method": "Plane-wave PAW DFT in our DFT code, in neutral cells at the host's own lattice, with a Gaussian smearing of 0.1 eV and no vibrational terms. r²SCAN relaxed the atoms to about 0.025 eV/Å, and ran climbing-image elastic bands to 0.06, at the one k-point (¼, ¼, ¼) and without the program's default test that a top has only one unstable direction. Its energies are single points with a search for lower electronic states, on a shifted 2×2×2 mesh, with a smooth cutoff centred on 510 eV, and are extrapolated to no smearing. PBEsol and RPBE have the same structures, scaled to the host's volume in that functional, with no relaxation or search of their own, so a very low barrier can come out negative. They start from r²SCAN's state, or for a foreign guest from V to Ni afresh, with a moment on it.", "search": "The learned potential PET-MAD-S 1.6 tried 24 random vacancies, each with up to three of its nearest like atoms. 23 stayed open at both ends of a hop with a barrier, and each took its easiest such hop. r²SCAN ran 12 of them for the host's own atom, and these are among those that it confirmed. So they aren't a fair sample of all its sites, and probably favour that atom over a guest. A guest starts from that atom's band. The potential also relaxed three bowed paths for it, and r²SCAN ran the lowest that went another way, if that was about as low. Other neighbours' hops, and the vacancy's way back round the guest, weren't tried.", "definitions": "The substitution energy is that of exchanging a host atom for the guest, with both elements as reservoirs. It and the binding count from any lower state to which the host relaxed once its atom was put back (host_settled_by_eV). A vacancy's formation energy is against its own element too. The binding is positive where the guest makes the vacancy cheaper to form. The barrier is the path's top over its start. The activation over the host's own atom is the guest's barrier, less that atom's on the same hop and less the binding. An element's reference is its crystal, relaxed in each functional: hexagonal close-packed Hf; body-centred cubic Ta. A rate is (kT/h) exp(−barrier/kT), with that prefactor assumed, for a guest that is already at the start. It ignores the hop back, and so is no rate of diffusion. Neighbours lie within 0.45 Å of the sum of the two covalent radii. Charges and volumes are Bader's, and are null where the program warned of unstable basins at or beside the guest, and for Be, whose charges proved erratic. Moments are Hirshfeld's, and in a host that is otherwise no magnet a small one on the cell alone may be an artefact. atoms_near lists those within 3.6 Å of the guest, by their x, y and z from it in Å. band is at the one k-point, and gives each image's distance of the guest from its start in Å, and its energy in eV. Of the other bands, an unfinished one was usually stopped as too high, so its top is no saddle, and one to no well ends under 0.05 eV below its top. band's_warnings are the program's own codes. estimated_change_at_a_relaxed_volume_eV comes from the pressures and the bulk modulus, and isn't included in any value.", "lab_check": "This sort of host hasn't been checked. In metallic glasses, changes between guests in the main method's mean activation over the host's own atom missed those in measured activation energies of diffusion by 105% of their size.", "known_errors": "Sites differ, and one guest's barriers in one host scatter by a median 60% of their mean. A missed path leaves a barrier too high. Twice as many bowed paths from another seed moved 48 barriers by a mean of 0.000 eV (0.0% of their mean size). Going from the one k-point to the mesh moved 1309 barriers of voids and vacancies by a mean of 0.05 eV (5% of their mean size), and a 3×3×3 mesh then moved 16 voids' barriers by a mean of 0.02 eV (1% of their mean size). VASP's r²SCAN, on the same structures, differed from 23 barriers by a mean of 0.005 eV (0.5% of their mean size). The test of a top's order left 13 voids' barriers unchanged, 12 of them in metallic glasses. Three more, in trial cells of nitrides, gave no comparison, as the repeat found a lower start. No larger cell was tried.", "the_host": {"cells": "3 periodic cells with no surface, chosen from four or five for a low energy and no strong Bragg peak, though so small a cell can be partly ordered or demixed. Learned potentials quenched them from the melt (NEP89, under 1 GPa, at about 600 K/ps; PET-MAD-S 1.6 at about 300 K/ps), with springs to keep hot anions from pairing. The learned PET-MAD-S 1.6 annealed each briefly and kept whichever of 430 or more local disturbances, swaps of unlike atoms among them, lowered it, and r²SCAN relaxed it to about zero stress. Such a glass can still settle further, and a deposited film can be more porous, less pure or crystalline.", "atoms_in_a_cell": {"N": 56, "Ta": 56}, "in_r²SCAN_without_spin": {"density_g_cm3": 13.41, "one_cell's_rough_bulk_modulus_GPa": 250, "states_at_the_Fermi_level_per_eV_and_atom": 0.26, "mean_Bader_charges_e": {"N": -1.7, "Ta": 1.7}}}, "over_the_hops": {"on_Ta_sites": {"substitution_energy_eV": {"count": 4, "mean": {"r²SCAN": -0.99, "PBEsol": -0.88, "RPBE": -0.9}, "r²SCAN's_range": [-1.11, -0.79], "r²SCAN's_standard_error": 0.07, "methods'_agreement_beyond_0.05_eV": {"on_each_member's_sign": {"agree": 4, "disagree": 0}, "on_each_pair's_order": {"agree": 3, "disagree": 0, "too_close_to_tell": 3}}}, "binding_to_the_vacancy_eV": {"count": 4, "mean": {"r²SCAN": 0.34, "PBEsol": 0.14, "RPBE": 0.26}, "r²SCAN's_range": [0.12, 0.75], "r²SCAN's_standard_error": 0.14, "methods'_agreement_beyond_0.05_eV": {"on_each_member's_sign": {"agree": 2, "disagree": 1, "too_close_to_tell": 1}, "on_each_pair's_order": {"agree": 2, "disagree": 3, "too_close_to_tell": 1}}}, "barrier_eV": {"count": 4, "mean": {"r²SCAN": 1.05, "PBEsol": 1.08, "RPBE": 1.03}, "r²SCAN's_range": [0.92, 1.22], "r²SCAN's_standard_error": 0.07, "methods'_agreement_beyond_0.05_eV": {"on_each_member's_sign": {"agree": 4, "disagree": 0}, "on_each_pair's_order": {"agree": 5, "disagree": 0, "too_close_to_tell": 1}}}, "activation_over_the_host's_own_atom_eV": {"count": 4, "mean": {"r²SCAN": -0.87, "PBEsol": -0.68, "RPBE": -0.74}, "r²SCAN's_range": [-1.99, -0.4], "r²SCAN's_standard_error": 0.38, "methods'_agreement_beyond_0.05_eV": {"on_each_member's_sign": {"agree": 4, "disagree": 0}, "on_each_pair's_order": {"agree": 5, "disagree": 0, "too_close_to_tell": 1}}}}}, "hops": [{"hop": 1, "cell": 1, "between_sites_of": "Ta", "barrier_eV": {"r²SCAN": 1.08, "PBEsol": 1.08, "RPBE": 1.05}, "end_over_start_eV": {"r²SCAN": 0.32, "PBEsol": 0.33, "RPBE": 0.28}, "substitution_energy_eV": {"r²SCAN": -1.11, "PBEsol": -0.96, "RPBE": -0.95}, "binding_to_the_vacancy_eV": {"r²SCAN": 0.27, "PBEsol": 0.23, "RPBE": 0.25}, "activation_over_the_host's_own_atom_eV": {"r²SCAN": -0.45, "PBEsol": -0.48, "RPBE": -0.45}, "barrier_of_the_host's_own_atom_eV": {"r²SCAN": 1.26, "PBEsol": 1.33, "RPBE": 1.25}, "vacancy's_formation_energy_with_no_guest_eV": {"r²SCAN": 1.42, "PBEsol": 1.67, "RPBE": 1.04}, "log10_of_the_hop's_rate_per_s": {"100 °C": {"r²SCAN": -1.7, "PBEsol": -1.7, "RPBE": -1.3, "spread": 0.4}, "400 °C": {"r²SCAN": 5.1, "PBEsol": 5.1, "RPBE": 5.3, "spread": 0.2}}, "in_r²SCAN": {"with_no_vacancy": {"distance_from_the_site_Å": 0.1, "neighbours": {"N": {"count": 6, "shortest_Å": 2.12, "mean_Å": 2.32}, "Ta": {"count": 11, "shortest_Å": 2.93, "mean_Å": 3.21}}, "charge_e": 1.92, "volume_Å³": 11.5, "moment_μB": 0.0}, "at_the_start": {"neighbours": {"N": {"count": 5, "shortest_Å": 2.08, "mean_Å": 2.18}, "Ta": {"count": 10, "shortest_Å": 2.92, "mean_Å": 3.25}}, "charge_e": 2.11, "volume_Å³": 11.7, "moment_μB": 0.0, "atoms_near": "N -1.28 -0.47 -1.57; N -0.99 1.72 0.70; N 1.87 1.19 0.07; N 1.36 -1.55 -0.88; N -1.27 -1.33 1.29; Ta 0.30 -2.80 0.75; Ta -2.37 0.47 1.73; N 1.78 -1.59 1.91; Ta 0.64 3.01 0.06; Ta -0.14 -2.08 -2.31; Ta 3.04 -0.91 0.30; Ta 0.28 -0.67 3.11; Ta -2.65 -1.84 -0.44; Ta 2.38 -0.47 -2.52; Ta -0.20 2.25 2.76"}, "at_the_top": {"neighbours": {"N": {"count": 5, "shortest_Å": 2.06, "mean_Å": 2.16}, "Ta": {"count": 9, "shortest_Å": 2.86, "mean_Å": 3.32}}, "charge_e": 2.26, "volume_Å³": 11.9, "moment_μB": 0.0}, "moving_most_across_the_top": "N, 2.1 Å from the guest", "at_the_end": {"neighbours": {"N": {"count": 4, "shortest_Å": 2.09, "mean_Å": 2.2}, "Ta": {"count": 9, "shortest_Å": 2.96, "mean_Å": 3.26}}, "charge_e": 1.94, "volume_Å³": 13.9, "moment_μB": 0.0}, "jump_Å": 2.62, "neighbours_left_behind": 11, "other_atoms_that_moved_over_1_Å": [], "band": [[0.0, 0.0], [0.1, 0.42], [0.3, 0.56], [0.5, 0.15], [0.7, 0.54], [1.1, 1.12], [1.4, 0.91], [1.6, 0.56], [2.0, 0.71], [2.4, 0.58], [2.6, 0.33]], "moved_with_spin": false, "rise_in_the_cell's_pressure_from_start_to_top_GPa": -0.17, "estimated_change_at_a_relaxed_volume_eV": {"barrier": 0.0}}}, {"hop": 2, "cell": 2, "between_sites_of": "Ta", "barrier_eV": {"r²SCAN": 1.22, "PBEsol": 1.29, "RPBE": 1.28}, "end_over_start_eV": {"r²SCAN": -0.99, "PBEsol": -0.99, "RPBE": -0.71}, "substitution_energy_eV": {"r²SCAN": -1.06, "PBEsol": -0.94, "RPBE": -0.93}, "binding_to_the_vacancy_eV": {"r²SCAN": 0.24, "PBEsol": 0.28, "RPBE": 0.18}, "activation_over_the_host's_own_atom_eV": {"r²SCAN": -0.65, "PBEsol": -0.6, "RPBE": -0.57}, "barrier_of_the_host's_own_atom_eV": {"r²SCAN": 1.63, "RPBE": 1.68}, "vacancy's_formation_energy_with_no_guest_eV": {"r²SCAN": 2.39, "PBEsol": 2.97, "RPBE": 1.88}, "log10_of_the_hop's_rate_per_s": {"100 °C": {"r²SCAN": -3.6, "PBEsol": -4.6, "RPBE": -4.4, "spread": 1.0}, "400 °C": {"r²SCAN": 4.0, "PBEsol": 3.5, "RPBE": 3.5, "spread": 0.5}}, "in_r²SCAN": {"with_no_vacancy": {"distance_from_the_site_Å": 0.0, "neighbours": {"N": {"count": 6, "shortest_Å": 2.05, "mean_Å": 2.24}, "Ta": {"count": 10, "shortest_Å": 3.01, "mean_Å": 3.21}}, "charge_e": 2.12, "volume_Å³": 10.8, "moment_μB": 0.0}, "at_the_start": {"neighbours": {"N": {"count": 6, "shortest_Å": 2.06, "mean_Å": 2.28}, "Ta": {"count": 10, "shortest_Å": 3.11, "mean_Å": 3.36}}, "charge_e": 2.28, "volume_Å³": 11.6, "moment_μB": 0.0, "atoms_near": "N -1.71 1.05 -0.45; N 1.50 -0.10 -1.42; N -1.11 -1.86 0.01; N 1.59 0.86 1.19; N -0.85 0.51 2.29; N 1.91 -1.78 0.74; Ta 0.37 2.28 2.08; Ta 3.12 -0.13 0.10; Ta 1.59 -0.83 2.61; Ta -1.77 -1.41 2.25; Ta 0.41 -3.11 0.90; Ta -1.24 3.04 -0.26; Ta -0.61 -2.69 -1.93; Ta -2.72 1.41 1.52; N 0.43 2.31 -2.57; N 0.76 3.45 0.32"}, "at_the_top": {"neighbours": {"N": {"count": 6, "shortest_Å": 2.02, "mean_Å": 2.37}, "Ta": {"count": 7, "shortest_Å": 3.03, "mean_Å": 3.36}}, "charge_e": 2.3, "volume_Å³": 12.5, "moment_μB": 0.0}, "moving_most_across_the_top": "the guest", "at_the_end": {"neighbours": {"N": {"count": 6, "shortest_Å": 2.06, "mean_Å": 2.24}, "Ta": {"count": 9, "shortest_Å": 3.16, "mean_Å": 3.34}}, "charge_e": 2.35, "volume_Å³": 11.3, "moment_μB": 0.0}, "jump_Å": 2.51, "neighbours_left_behind": 11, "other_atoms_that_moved_over_1_Å": [], "band": [[0.0, 0.0], [0.1, 0.21], [0.3, 0.12], [0.4, 0.26], [0.6, 0.56], [0.9, 0.68], [1.3, 1.15], [1.8, 0.29], [2.2, -0.49], [2.5, -0.93], [2.5, -0.94]], "moved_with_spin": false, "rise_in_the_cell's_pressure_from_start_to_top_GPa": -0.86, "estimated_change_at_a_relaxed_volume_eV": {"barrier": 0.01}}}, {"hop": 3, "cell": 2, "between_sites_of": "Ta", "barrier_eV": {"r²SCAN": 0.92, "PBEsol": 0.94, "RPBE": 0.81}, "end_over_start_eV": {"r²SCAN": -1.01, "PBEsol": -0.99, "RPBE": -0.97}, "substitution_energy_eV": {"r²SCAN": -0.99, "PBEsol": -0.86, "RPBE": -0.98}, "binding_to_the_vacancy_eV": {"r²SCAN": 0.12, "PBEsol": 0.12, "RPBE": 0.0}, "activation_over_the_host's_own_atom_eV": {"r²SCAN": -0.4, "PBEsol": -0.45, "RPBE": -0.29}, "barrier_of_the_host's_own_atom_eV": {"r²SCAN": 1.21, "PBEsol": 1.28, "RPBE": 1.1}, "vacancy's_formation_energy_with_no_guest_eV": {"r²SCAN": 2.35, "PBEsol": 2.76, "RPBE": 1.87}, "log10_of_the_hop's_rate_per_s": {"100 °C": {"r²SCAN": 0.4, "PBEsol": 0.1, "RPBE": 1.9, "spread": 1.8}, "400 °C": {"r²SCAN": 6.2, "PBEsol": 6.1, "RPBE": 7.1, "spread": 1.0}}, "in_r²SCAN": {"with_no_vacancy": {"distance_from_the_site_Å": 0.1, "neighbours": {"N": {"count": 6, "shortest_Å": 2.09, "mean_Å": 2.25}, "Ta": {"count": 10, "shortest_Å": 2.84, "mean_Å": 3.16}}, "charge_e": 2.01, "volume_Å³": 11.1, "moment_μB": 0.0}, "at_the_start": {"neighbours": {"N": {"count": 6, "shortest_Å": 2.02, "mean_Å": 2.25}, "Ta": {"count": 9, "shortest_Å": 2.87, "mean_Å": 3.2}}, "charge_e": 2.13, "volume_Å³": 11.1, "moment_μB": 0.0}, "at_the_top": {"neighbours": {"N": {"count": 5, "shortest_Å": 1.98, "mean_Å": 2.31}, "Ta": {"count": 8, "shortest_Å": 2.79, "mean_Å": 3.27}}, "charge_e": 2.1, "volume_Å³": 12.8, "moment_μB": 0.0}, "moving_most_across_the_top": "the guest", "at_the_end": {"neighbours": {"N": {"count": 5, "shortest_Å": 2.05, "mean_Å": 2.23}, "Ta": {"count": 10, "shortest_Å": 3.14, "mean_Å": 3.29}}, "charge_e": 2.21, "volume_Å³": 11.9, "moment_μB": 0.0}, "jump_Å": 2.65, "neighbours_left_behind": 10, "other_atoms_that_moved_over_1_Å": [], "band": [[0.0, 0.0], [0.2, 0.11], [0.5, 0.47], [1.0, 0.95], [1.5, 0.17], [1.8, -0.26], [1.8, -0.12], [2.2, -0.39], [2.5, -0.83], [2.6, -0.98]], "moved_with_spin": false, "rise_in_the_cell's_pressure_from_start_to_top_GPa": 0.36, "estimated_change_at_a_relaxed_volume_eV": {"barrier": -0.01}}}, {"hop": 4, "cell": 3, "between_sites_of": "Ta", "doubts": ["Some of these results are doubtful; see the notes after them."], "barrier_eV": {"r²SCAN": 0.97, "PBEsol": 1.01, "RPBE": 0.98}, "substitution_energy_eV": {"r²SCAN": -0.79, "PBEsol": -0.77, "RPBE": -0.73}, "binding_to_the_vacancy_eV": {"r²SCAN": 0.75, "PBEsol": -0.06, "RPBE": 0.61}, "activation_over_the_host's_own_atom_eV": {"r²SCAN": -1.99, "PBEsol": -1.2, "RPBE": -1.65}, "barrier_of_the_host's_own_atom_eV": {"r²SCAN": 2.21, "PBEsol": 2.28, "RPBE": 2.02}, "vacancy's_formation_energy_with_no_guest_eV": {"PBEsol": 2.16, "RPBE": 1.32}, "log10_of_the_hop's_rate_per_s": {"100 °C": {"r²SCAN": -0.3, "PBEsol": -0.8, "RPBE": -0.3, "spread": 0.5}, "400 °C": {"r²SCAN": 5.9, "PBEsol": 5.6, "RPBE": 5.8, "spread": 0.3}}, "in_r²SCAN": {"with_no_vacancy": {"distance_from_the_site_Å": 0.1, "neighbours": {"N": {"count": 5, "shortest_Å": 2.12, "mean_Å": 2.32}, "Ta": {"count": 12, "shortest_Å": 2.89, "mean_Å": 3.19}}, "charge_e": 1.61, "volume_Å³": 13.0, "moment_μB": 0.0}, "at_the_start": {"neighbours": {"N": {"count": 6, "shortest_Å": 2.17, "mean_Å": 2.29}, "Ta": {"count": 11, "shortest_Å": 2.94, "mean_Å": 3.32}}, "charge_e": 2.1, "volume_Å³": 12.7, "moment_μB": 0.0}, "at_the_top": {"neighbours": {"N": {"count": 6, "shortest_Å": 2.16, "mean_Å": 2.37}, "Ta": {"count": 11, "shortest_Å": 2.86, "mean_Å": 3.45}}, "charge_e": 2.25, "volume_Å³": 12.5, "moment_μB": 0.0}, "moving_most_across_the_top": "the guest", "jump_Å": 2.51, "neighbours_left_behind": 12, "other_atoms_that_moved_over_1_Å": [], "band": [[0.0, 0.0], [0.9, 1.01], [1.5, 0.3], [2.0, -0.69], [2.2, -0.97], [2.2, -0.72], [2.2, -0.44], [2.3, -0.25], [2.4, -0.29], [2.4, -0.4], [2.5, -0.5]], "band's_warnings": ["neb_end_point"], "moved_with_spin": false, "rise_in_the_cell's_pressure_from_start_to_top_GPa": -0.16, "estimated_change_at_a_relaxed_volume_eV": {"barrier": 0.01}}, "notes_on_the_results": {"doubts": ["Between its ends the band dips 0.5 eV below both, so the barrier isn't that of leaving the lowest state on the way."]}}], "run_times": ["r²SCAN relaxations and elastic bands in our DFT code, for a hop into a vacancy, 8 runs (111 atoms): 33 to 79 s each on one H200.", "searches for lower electronic states, and single points in r²SCAN, PBEsol and RPBE, in our DFT code, 9 runs (111 to 112 atoms): 41 to 142 s each on one H200.", "a search for paths on the learned potential PET-MAD-S 1.6, 4 runs (111 atoms): 656 to 761 s each on 4 vCPUs (AMD EPYC).", "searches for lower electronic states, and single points in r²SCAN, PBEsol and RPBE, in our DFT code, 6 runs (111 to 112 atoms): 44 to 131 s each on one H100.", "r²SCAN relaxations in our DFT code, of a guest on the host's site, 4 runs (112 atoms): 238 to 352 s each on 8 vCPUs (AMD EPYC).", "r²SCAN relaxation of an element's crystal in our DFT code, 2 runs (1 to 2 atoms): 11 to 15 s each on 8 vCPUs (AMD EPYC).", "PBEsol relaxation of an element's crystal in our DFT code, 2 runs (1 to 2 atoms): 8 to 10 s each on 8 vCPUs (AMD EPYC).", "RPBE relaxation of an element's crystal in our DFT code, 2 runs (1 to 2 atoms): 9 to 11 s each on 8 vCPUs (AMD EPYC)."]}